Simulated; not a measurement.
{"formula": "Y6Sb3As2Te", "space_group": "C2/m", "property": "electric field gradients and quadrupole couplings", "method": {"name": "r²SCAN+rVV10", "program": "dft", "known_error": "In our tests on 74 crystals, 83 quadrupole couplings of various elements lay typically 10% from the measured ones, and within 25% four times in five, though small ones can be far off."}, "notes": ["The gradients are for atoms at rest. Vzz is the tensor's principal value of largest size. A coupling is the size of eQVzz/h, for the isotope's tabulated quadrupole moment Q (Stone, IAEA, INDC(NDS)-0833, 2021). A site's number counts its element's sites in the structure's order.", "Spin–orbit coupling is left out, which can move the gradients at and beside Sb and Te. In our tests it moved some heavy elements' by next to nothing, and Bi's in Bi₂Se₃ by over half."], "caution": "Some of these results are doubtful; see the notes after them.", "structure": {"cell": {"a": 18.634, "b": 4.271, "c": 8.574, "beta": 103.21}, "sites": [["Y", "4i", 0.1712, 0, 0.0748], ["Y", "4i", 0.1718, 0, 0.5988], ["Y", "4i", 0.4931, 0, 0.2394], ["Sb", "2a", 0, 0, 0], ["Sb", "4i", 0.3375, 0, 0.6672], ["As", "4i", 0.3323, 0, 0.1659], ["Te", "2c", 0, 0, 0.5]], "relaxed_in": "r²SCAN+rVV10", "starting_structure": "a calculated one from the Alexandria database"}, "values": {"sites": {"Y1": {"Vzz_1e21_V_per_m2": -0.27, "asymmetry": 0.81}, "Y2": {"Vzz_1e21_V_per_m2": 1.78, "asymmetry": 0.03}, "Y3": {"Vzz_1e21_V_per_m2": -1.87, "asymmetry": 0.2}, "Sb1": {"Vzz_1e21_V_per_m2": 3.66, "asymmetry": 0.46, "isotope": "121Sb", "quadrupole_coupling_size_MHz": 48.0, "highest_NQR_line_MHz": 13.9}, "Sb2": {"Vzz_1e21_V_per_m2": -2.08, "asymmetry": 0.43, "isotope": "121Sb", "quadrupole_coupling_size_MHz": 27.4, "highest_NQR_line_MHz": 7.94}, "As": {"Vzz_1e21_V_per_m2": -1.13, "asymmetry": 0.44, "Vzz_axis": "at 38° to its shortest bond (to Y)", "isotope": "75As", "quadrupole_coupling_size_MHz": 8.49, "highest_NQR_line_MHz": 4.38}, "Te": {"Vzz_1e21_V_per_m2": -2.94, "asymmetry": 0.58}}}, "ground_state": {"method": "r²SCAN+rVV10", "program": "dft", "energy_above_hull_meV_per_atom": 25, "magnetic_order": "none"}, "notes_on_the_results": {"notes": ["At As, a coarser mesh of k-points changes the gradient by 5%.", "By Löwdin's projections, As's p orbital along the axis of Vzz holds 1.37 electrons, and the two across it 1.37 each on average. These counts move charge from anions to cations, so they compare only between sites with like neighbours, and to about 0.03 electron. In our tests an imbalance of under 0.2 electron followed the gradient poorly.", "At Y1, Y2, Y3, Sb1, Sb2 and Te, a coarser mesh of k-points may change the gradient by up to a quarter, or by 0.04 × 10²¹ V/m² where it is small.", "Where the asymmetry is near 1, Vzz's sign and axis say little."]}, "run_times": {"this_property": ["r²SCAN+rVV10 single point with electric field gradients, 2 runs (12 atoms): 19 s (288 k-points) and 32 s (648 k-points) on 16 vCPUs (AMD EPYC).", "r²SCAN+rVV10 single point (12 atoms, 288 k-points): 23 s on 16 vCPUs (AMD EPYC).", "Together these used 20 vCPU-minutes."]}}